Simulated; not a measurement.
{"formula": "Zn4Te3Se", "space_group": "P-43m", "property": "thermal expansion", "method": {"name": "the quasi-harmonic approximation to first order (Grüneisen's relation), by finite displacements in r²SCAN+rVV10", "program": "The DFT code for the forces and stresses, with our own scripts for the phonons and their sums", "known_error": "In our test of r²SCAN on 31 insulators without moments, mostly simple and all bonded in three dimensions, the mean coefficient near 300 K was typically 9% from the measured one, and nine in ten were within 20%."}, "notes": ["The phonons are frozen waves at 5 special wavevectors, in supercells of up to 32 atoms, with the crystal pulled and pushed by up to 0.8%.", "The modes and the stiffness are kept as at 0 K, so above 300 K a real crystal's coefficient usually rises further than these do.", "The full quasi-harmonic approximation, which lets the crystal soften as it swells and here, as a simplification, takes each frequency as a straight line in the strain, tends to overshoot in insulators.", "The listed modes are at the volume of 0 K, and their Grüneisen parameters are for pressure from all sides. A single mode's is less sure than a group's, above all at a low frequency.", "Left out are defects, melting and other changes of phase, and any anharmonicity beyond the modes' shift with strain.", "A mean coefficient is over the directions, and at one temperature unless a range is named. The bulk moduli are Reuss's bound. Those at 0 and 300 K are the static lattice's at those temperatures' volumes, so they have only the softening that comes from swelling. The modes are grouped by frequency, and their Grüneisen parameters are weighted by heat capacity. Those, the thermal pressures and any compliances are at the volume of 0 K with zero-point motion, and the mean coefficient is the thermal pressure over three times the modulus there.", "Wavevectors q are in the reciprocal axes of the conventional cell.", "The values leave out spin–orbit coupling.", "The remaining notes are on the crystal's structure and ground state.", "The gap in r²SCAN+rVV10 is typically 20 to 30% too narrow, by our tests.", "With spin–orbit coupling a gap in r²SCAN+rVV10 is usually too narrow, so it needn't be nearer the real one than the gap without."], "structure": {"cell": {"a": 5.974}, "sites": [["Zn", "4e", 0.2406, 0.2406, 0.2406], ["Te", "3c", 0, 0.5, 0.5], ["Se", "1a", 0, 0, 0]], "relaxed_in": "r²SCAN+rVV10", "starting_structure": "an ordered model of a disordered alloy, made by putting other elements into a structure from the Materials Project or the Crystallography Open Database and relaxing it with the learned potential PET-OMat"}, "values": {"mean_linear_expansion_at_300_K_1e-6_per_K": 8.3, "mean_linear_expansion_by_temperature_1e-6_per_K": {"100 K": 4.9, "200 K": 7.6, "300 K": 8.3, "400 K": 8.5, "500 K": 8.7, "700 K": 8.8, "1000 K": 8.8, "1300 K": 8.8}, "mean_linear_expansion_from_300_to_1000_K_1e-6_per_K": 8.7, "fully_quasi_harmonic_expansion_at_300_K_1e-6_per_K": 8.7, "mean_gruneisen_parameter_at_300_K": 0.92, "mean_frequency_by_third_of_the_modes_cm-1": {"lowest": 59, "middle": 152, "highest": 191}, "gruneisen_parameter_by_third_of_the_modes": {"lowest": -0.3, "middle": 1.4, "highest": 1.8}, "part_of_mean_expansion_by_third_of_the_modes_1e-6_per_K": {"lowest": -1.1, "middle": 4.2, "highest": 5.2}, "thermal_pressure_at_300_K_MPa_per_K": 1.4, "zero_point_swelling_percent_of_volume": 0.37, "volume_at_300_K_Å3_per_atom": 26.88, "density_at_300_K_g_per_cm3": 5.58, "static_bulk_modulus_GPa": 56, "bulk_modulus_at_0_K_GPa": 55, "bulk_modulus_at_300_K_GPa": 54, "heat_capacity_at_constant_pressure_at_300_K_J_per_K_mol_atoms": 24.1, "specific_heat_at_300_K_J_per_g_K": 0.267, "calculated_wavevectors": [{"at": "q = (1/4, 0, 0)", "percent_of_zone": 12.5, "modes_as_cm-1_and_gruneisen_parameter": [[32, 0.0], [32, 0.0], [51, 1.4], [58, -1.1], [58, -1.1], [65, -0.6], [65, -0.6], [68, -0.8], [70, -0.5], [137, 1.3], [149, 1.4], [149, 1.4], [176, 1.31], [178, 1.29], [181, 1.92], [181, 1.92], [183, 1.93], [183, 1.89], [183, 1.89], [186, 2.03], [193, 2.08], [193, 2.08], [197, 1.22], [217, 1.26]]}, {"at": "q = (1/4, 1/4, 0)", "percent_of_zone": 25.0, "modes_as_cm-1_and_gruneisen_parameter": [[32, -0.5], [46, 0.2], [58, -1.1], [63, -0.6], [63, -0.4], [67, -0.4], [68, -0.4], [74, 0.9], [80, 0.1], [132, 1.3], [134, 1.3], [146, 1.3], [173, 1.38], [180, 1.98], [181, 1.72], [181, 1.85], [182, 1.93], [183, 1.77], [185, 1.81], [186, 1.91], [194, 1.69], [196, 1.62], [196, 1.99], [212, 1.33]]}, {"at": "q = (1/2, 1/4, 0)", "percent_of_zone": 25.0, "modes_as_cm-1_and_gruneisen_parameter": [[51, -0.4], [51, -0.3], [61, -0.1], [61, 0.0], [63, -0.4], [64, -0.4], [80, 0.0], [80, 0.1], [100, 1.2], [109, 1.1], [135, 1.2], [138, 1.2], [172, 1.56], [173, 1.43], [180, 1.99], [181, 1.89], [181, 1.88], [184, 1.92], [184, 2.0], [185, 1.94], [196, 1.77], [198, 1.97], [202, 1.43], [208, 1.38]]}, {"at": "q = (1/2, 1/4, 1/4)", "percent_of_zone": 25.0, "modes_as_cm-1_and_gruneisen_parameter": [[46, -1.0], [50, -0.8], [55, -0.2], [55, -0.1], [58, -0.7], [60, -0.4], [73, -0.1], [75, 0.1], [113, 1.0], [121, 1.1], [135, 1.1], [139, 1.0], [176, 1.65], [177, 1.6], [181, 1.9], [181, 1.83], [183, 1.93], [183, 1.88], [185, 1.86], [186, 1.99], [195, 1.57], [195, 1.92], [199, 1.76], [203, 1.48]]}, {"at": "q = (1/2, 1/2, 1/4)", "percent_of_zone": 12.5, "modes_as_cm-1_and_gruneisen_parameter": [[46, -1.2], [47, -1.0], [50, -1.0], [50, -1.0], [58, -0.3], [60, -0.2], [60, -0.2], [63, -0.2], [125, 0.9], [136, 0.9], [136, 0.9], [137, 0.9], [180, 1.92], [181, 1.83], [181, 1.83], [182, 1.75], [184, 1.67], [184, 1.72], [184, 1.89], [184, 1.89], [191, 1.63], [196, 1.79], [196, 1.79], [197, 1.85]]}]}, "ground_state": {"method": "r²SCAN+rVV10", "program": "dft", "energy_above_hull_meV_per_atom": 18, "magnetic_order": "none"}, "notes_on_the_results": {"notes": ["As a check, a set that samples the zone more coarsely (2 special wavevectors, in supercells of up to 32 atoms) gives a mean coefficient of 8.3 × 10⁻⁶/K and a mean Grüneisen parameter of 0.91. Both sets were chosen by the learned potentials PET-OMAD and PET-MAD, which give 8.3 and 9.8 × 10⁻⁶/K for the mean coefficient, on structures that the potentials relaxed and DFT didn't.", "In the coarser set of wavevectors, the Grüneisen parameters of the groups of modes differ by up to 0.02, and their mean frequencies by up to 1%.", "Modes with a negative Grüneisen parameter cancel 13% of what the rest adds to the mean coefficient. In the coarser set that share is 13%.", "In DFT the crystal has no imaginary mode at the wavevectors that were calculated for these numbers, near the volume that zero-point motion gives it. It is stable throughout the zone in the learned potentials PET-OMAD, PET-MAD and PET-OMat, on structures that the potentials relaxed and DFT didn't.", "A separate calculation of its harmonic spectrum, by frozen waves, found no imaginary mode at its own wavevectors."]}, "run_times": {"this_property": ["The learned potential PET-OMAD, relaxation, and quasi-harmonic phonons in supercells (8-atom unit cell): 62 s on 4 vCPUs (Intel Xeon).", "The learned potential PET-MAD, relaxation, and quasi-harmonic phonons in supercells (8-atom unit cell): 58 s on 4 vCPUs (Intel Xeon).", "The learned potential PET-OMat, relaxation, and quasi-harmonic phonons in supercells (8-atom unit cell): 68 s on 4 vCPUs (AMD EPYC).", "r²SCAN+rVV10 single point, 8 runs (8 atoms, 108 k-points): 6 to 11 s each on 4 vCPUs (AMD EPYC), summing to 72 s.", "r²SCAN+rVV10 single point, 58 runs (32 atoms): from 26 s (30 k-points) to 59 s (36 k-points) on 16 vCPUs (AMD EPYC), summing to 39 min.", "Together these used 11 vCPU-hours."]}}